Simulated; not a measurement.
{"formula": "Mg3CdTe4", "space_group": "P-4m2", "property": "point defect", "of": {"defect": "Cd on Te's site", "site": ["Te", "2g", 0, 0.5, 0.6285]}, "method": {"name": "r²SCAN+rVV10 supercell at one k-point, searched from several starting structures in PBEsol, corrected for its size, and set against HSE06's band edges", "program": "VASP 6.6.1, with our DFT code for the band edges and the permittivity, and pydefect 0.10.1 for the correction", "known_error": "This sort of defect wasn't checked systematically, but donors' levels deeper than 0.1 eV were 0.4 eV from measured ones on average, and anion vacancies' 0.6 eV; formation energies were 0.5 eV off for Schottky and Frenkel pairs, nearly all in halides, and a like calculation of neutral oxygen vacancies was 0.8 eV off."}, "notes": ["Charges from +2 to −4 were calculated, in a supercell of 48 atoms whose images lie 10.2 Å apart. There, at one mean-value k-point, away from Γ, VASP relaxed 25 defect structures with PBEsol, and then, with r²SCAN+rVV10, the best at each charge that the defect held. A relaxation stops, often at its first step in the second functional, once it is predicted to gain under 4 meV more in the first or 8 meV in the second, and that gain is counted. One that runs out of steps may have up to 50 meV left. The size correction (after Kumagai and Oba) uses a static permittivity of 7.8 to 7.9 by axis.", "The remaining notes are on the crystal's structure and ground state.", "The gap in r²SCAN+rVV10 is typically 20 to 30% too narrow, by our tests.", "With spin–orbit coupling a gap in r²SCAN+rVV10 is usually too narrow, so it needn't be nearer the real one than the gap without."], "caution": "Some of these results are doubtful; see the notes after them.", "structure": {"cell": {"a": 4.571, "c": 12.894}, "sites": [["Mg", "1a", 0, 0, 0], ["Mg", "2f", 0.5, 0.5, 0.2484], ["Cd", "1d", 0, 0, 0.5], ["Te", "2g", 0, 0.5, 0.1243], ["Te", "2g", 0, 0.5, 0.6285]], "relaxed_in": "r²SCAN+rVV10", "starting_structure": "a calculated one, made by putting other elements into a structure from the Materials Project or the Crystallography Open Database and relaxing it with the learned potential PET-OMat"}, "values": {"host_band_gap_eV": 2.77, "stable_charges": [2, 1, 0, -1, -2], "transition_levels": [{"charges": "+2/+1", "above_valence_band_eV": 1.26, "below_conduction_band_eV": 1.51}, {"charges": "+1/0", "above_valence_band_eV": 1.38, "below_conduction_band_eV": 1.39}, {"charges": "0/-1", "above_valence_band_eV": 2.28, "below_conduction_band_eV": 0.49}, {"charges": "-1/-2", "above_valence_band_eV": 2.77, "below_conduction_band_eV": 0.01}], "formation_energy_with_fermi_level_at_valence_band_top_eV": {"+2": 0.0, "+1": 1.26, "0": 2.64, "-1": 4.92, "-2": 7.69, "-3": 11.27}, "formation_energy_with_fermi_level_in_mid_gap_eV": 2.64, "growth_for_these_energies": {"favours_the_defect": "most", "chemical_potentials_from_elements_at_0_K_eV": {"Cd": 0.0, "Te": -1.03}, "in_equilibrium_with": ["elemental Cd", "solid MgTe from the Materials Project"]}, "opposite_growth": {"chemical_potentials_from_elements_at_0_K_eV": {"Cd": -0.94, "Te": -0.09}, "in_equilibrium_with": ["solid MgTe from the Materials Project", "solid MgTe₂ from the Materials Project"], "adds_to_formation_energy_eV": 1.89}, "unpaired_electrons": {"+2": 0, "+1": 1, "0": 0, "-1": 1, "-2": 0}, "capture_of_a_carrier": {"charge_before": 1, "captures": "electron", "zero_phonon_line_eV": 1.39, "relaxation_energy_eV": 0.76, "mean_phonon_energy_meV": null, "huang_rhys_factor": null, "classical_barrier_to_nonradiative_capture_eV": null, "emission_peak_if_radiative_eV": 0.63, "emission_width_at_300_K_eV": 0.47}}, "ground_state": {"method": "r²SCAN+rVV10", "program": "our DFT code", "energy_above_hull_meV_per_atom": 2, "magnetic_order": "none"}, "notes_on_the_results": {"notes": ["Aligned by the mean electrostatic potential, HSE06's valence-band top lies 0.27 eV below r²SCAN+rVV10's, and its conduction-band bottom 0.06 eV above r²SCAN+rVV10's, whose gap is 2.44 eV with the supercell's settings. These values leave out spin–orbit coupling, which narrows the ground state's gap by 0.25 eV. Unless it is said below, a deep level stays put while those edges move, so its depth changes by that edge's shift.", "At a charge of −2, it has 2 Mg at 2.64 to 2.81 Å and 2 Cd at 2.72 to 2.82 Å, where Te had 2 Mg at 2.78 Å and 2 Cd at 2.82 Å, and lies 0.8 Å off the site, and one Cd atom has moved 1.8 Å off its site. At a charge of −1, with one unpaired electron and 64% of the atoms' spin on one Cd and two Mg, it has 2 Mg at 2.74 Å and 2 Cd at 2.90 to 2.97 Å, where Te had 2 Mg at 2.78 Å and 2 Cd at 2.82 Å, and lies 0.5 Å off the site, and one Cd atom has moved 1.4 Å off its site. At a charge of 0, it has 2 Mg at 2.84 to 2.93 Å and 2 Cd at 2.87 to 2.94 Å, where Te had 2 Mg at 2.78 Å and 2 Cd at 2.82 Å, and lies 0.3 Å off the site, and one Cd atom has moved 1.4 Å off its site. At a charge of +1, with one unpaired electron and 44% of the atoms' spin on two Cd, it has 2 Cd at 2.85 to 3.15 Å and 2 Mg at 3.04 Å, where Te had 2 Mg at 2.78 Å and 2 Cd at 2.82 Å, and lies 0.3 Å off the site. At a charge of +2, it has 1 Cd at 3.06 Å, 2 Mg at 3.10 Å and 3 Te at 3.39 to 3.53 Å, where Te had 2 Mg at 2.78 Å and 2 Cd at 2.82 Å (of which 1 Cd is now 4.90 Å away), and lies 1.5 Å off the site.", "These energies put the crystal 2 meV per atom above its competing phases of other formulas, which is within the functional's error, so it is taken as level with them, which narrows the chemical potentials' range or fixes them.", "At a charge of +1 the defect can capture an electron from the conduction-band bottom, which frees 1.39 eV. The atoms then rearrange, by 19.1 amu^½ Å in mass-weighted distance, and give 0.76 eV to phonons, so the emission peaks at 0.63 eV. Of that relaxation, 0.09 eV is the correction for the cell's size, mostly for the ions' polarisation beyond it. The motion and its forces are only those within the cell. An atom moves by 1.5 Å or more, so that distance is too long if a like site lies nearer. By the forces that set off that motion, the phonons' mean energy is 13 meV, and so the Huang–Rhys factor is 59. That makes the band 0.23 eV wide at half its height in the cold, and 0.47 eV at 300 K. The two states' parabolas cross 0.13 eV up, which is the classical barrier to capture without light. Any error in HSE06's gap passes into these energies. One pair of parabolas doesn't describe so long a move, so the phonons' energy, the Huang–Rhys factor and the barrier can't be trusted. In our tests in GaN, this method's emission peaks were 0.15 to 0.9 eV too low.", "It didn't settle on every site, so a lower one may have been missed. That near the conduction-band bottom, and at so high a charge, (−1/−2) may not lie in the gap at all, given the error of the correction for the cell's size.", "With the Fermi level at the valence-band top, the formation energy is 15.48 eV at a charge of −4. By these runs that charge is never stable, and in a larger cell the defect may not keep it.", "At a charge of −3, where it isn't stable, the last carriers may be the band's own, which only so small a cell holds near the defect. The size correction reaches 2.0 eV, so the energy at a charge of −3 is less sure. The level (−1/−2) lies inside r²SCAN's own conduction band, and would leave the gap if it moved with that edge to HSE06's. The charge +1 is stable by only 0.06 eV, which is within this method's error, so it may not be stable at all. Only the nearest neighbours are listed, so longer bonds may be left out. HSE06 often makes so wide a gap too narrow, by a few tenths of an eV or, in the widest, by over 2 eV, so levels may lie further from one edge or both than is given, and one just inside the true gap may be missed. The edges' error also passes into the formation energies of charged states, and of those with a shallow or localised carrier."]}, "run_times": {"this_property": ["Our DFT code, r²SCAN single point, 2 runs (8 atoms): 7 s (32 k-points) and 13 s (128 k-points) on 4 vCPUs (Intel Xeon).", "Our DFT code, r²SCAN single point with band energies, 3 runs (8 atoms): from 9 s (32 k-points, bands at 3 k-points) to 15 s (147 k-points, bands at 4 k-points) on 4 vCPUs, summing to 38 s.", "Our DFT code, HSE06 single point with band energies (8 atoms, 36 k-points, bands at 2 k-points): 54 s on 16 vCPUs (AMD EPYC).", "Our DFT code, r²SCAN DFPT Γ-point phonons, permittivity and Born charges with their ground state (8 atoms, 72 k-points, further k-points of its own for the field's response): 49 s on 16 vCPUs (AMD EPYC).", "pydefect, finite-size charge corrections, 31 runs: 2 to 4 s each on 4 vCPUs (AMD EPYC), summing to 67 s.", "Its runs, timed or not, include those on the perfect crystal, and any on an element, but not those behind its hull of competing phases."]}}